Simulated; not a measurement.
{"formula": "HfZrBi", "space_group": "P4/nmm", "property": "relaxed structure and formation energy", "method": {"name": "r²SCAN", "program": "dft", "known_error": "On compounds other than oxides and halides in our tests, it missed measured formation enthalpies by 0.06 eV per atom and volumes by 1.6% on average. Its competing phases and elements may have used any of our builds. Put on one zero, their energies agreed within 0.13 meV per atom in nine of ten, but about one magnetic run in fifty ended in another state."}, "notes": ["The hull is built from a list of measured and predicted phases of these elements, in the same method. Most of those were relaxed by a learned potential and then loosely by DFT, which in a few left the potential's cell as it was.", "In our tests the cohesive energies of 22 transition metals missed by 0.4 eV per atom on average, and a compound carries its elements' errors in proportion.", "Without spin–orbit coupling, which lowers free atoms of Tl, Pb, Bi and Po, the cohesive energy is too high.", "The states at the Fermi level are averaged over about 0.1 eV.", "The formation energy is relative to hcp Hf, ω-Zr (lower in r²SCAN than its usual form) and rhombohedral Bi.", "Our list of phases has no other structure of this formula, so none was compared."], "structure": {"origin_choice": 2, "cell": {"a": 4.131, "c": 8.252}, "sites": [["Hf", "2a", 0.75, 0.25, 0], ["Zr", "2c", 0.25, 0.25, 0.3659], ["Bi", "2c", 0.25, 0.25, 0.7291]], "relaxed_in": "r²SCAN", "before_relaxation": {"source": "a calculated one from the Alexandria database", "space_group": "Pmmn", "origin_choice": 2, "cell": {"a": 3.86, "b": 4.604, "c": 8.053}, "sites": [["Hf", "2a", 0.25, 0.25, 0.0173], ["Zr", "2b", 0.25, 0.75, 0.6538], ["Bi", "2b", 0.25, 0.75, 0.2786]]}}, "values": {"formation_energy_eV_per_atom": -0.285, "energy_above_hull_meV_per_atom": 46, "cohesive_energy_eV_per_atom": 5.06, "band_gap_eV": 0.0, "states_at_fermi_level_per_eV_per_atom": 0.7, "unenhanced_sommerfeld_coefficient_mJ_per_K2_per_mol_of_atoms": 1.65, "density_g_per_cm3": 11.29, "volume_Å3_per_atom": 23.48, "magnetic_order": "none", "formation_energy_with_spin_orbit_eV_per_atom": -0.25, "band_gap_with_spin_orbit_eV": 0.0, "states_at_fermi_level_with_spin_orbit_per_eV_per_atom": 0.68, "dimensions_of_bonding": 3, "is_polar": false, "nearest_neighbours_Å": {"Hf–Hf": 2.92, "Zr–Bi": 3.0}, "neighbours": {"Hf": "4 Hf at 2.92 Å, 4 Bi at 3.04 Å and 4 Zr at 3.66 Å", "Zr": "5 Bi (1 at 3.00 and 4 at 3.02 Å), 4 Hf at 3.66 Å and 4 Zr at 3.67 Å", "Bi": "5 Zr (1 at 3.00 and 4 at 3.02 Å) and 4 Hf at 3.04 Å"}, "lowest_mixture_of_other_formulas": [{"formula": "Zr10Bi7", "space_group": "P-31m", "share_of_atoms": 0.405, "formation_energy_eV_per_atom": -0.463, "structure_is_by_analogy": true}, {"formula": "Hf2ZrBi", "space_group": "Cmcm", "share_of_atoms": 0.381, "formation_energy_eV_per_atom": -0.256, "structure_is_by_analogy": true}, {"formula": "Hf2Bi", "space_group": "C2/m", "share_of_atoms": 0.214, "formation_energy_eV_per_atom": -0.212, "structure_is_from": "the Materials Project"}], "energy_above_that_mixture_meV_per_atom": 46}, "notes_on_the_results": {"notes": ["DFT reaches this structure both by itself and after a learned potential has taken the relaxation's first steps. No distortion of lower symmetry was looked for, except any that an order of spins or orbitals brings, so the crystal may be unstable against one.", "The values with spin–orbit coupling rest on a further run, with no atom moved. All the others leave it out. In our tests on four compounds of Pb, formation energies lay 0.12 eV per atom below measured enthalpies on average without the coupling, and 0.03 below with it. The coupling's change in the states at the Fermi level is only rough, above all near a band's edge, since its tetrahedra aren't corrected for the bands' curvature.", "The crystal's relaxation began in space group Pmmn with 6 atoms in the primitive cell, and ended within 0.03 Å of the higher symmetry of space group P4/nmm.", "No lower state came from starting with parallel or opposed spins."]}, "run_times": {"relaxation_and_ground_state": ["The learned potential PET-MAD, first guess at the structure, which DFT may not use (6 atoms): 16 s on 4 vCPUs (AMD EPYC).", "r²SCAN single point, 26 runs: from 11 s (6 atoms, 216 k-points, light settings) to 64 s (12 atoms, 140 k-points, spin-polarised, light settings) on 4 vCPUs (Intel Xeon), summing to 11 min.", "r²SCAN single point, 8 runs (12 atoms, spin-polarised, light settings): from 13 s (144 k-points) to 27 s (108 k-points) on 16 vCPUs (Intel Xeon), summing to 2.7 min.", "r²SCAN relaxation, 4 runs (6 atoms): from 20 s (576 k-points, 7 steps) to 47 s (280 k-points, spin-polarised, 9 steps) on 16 vCPUs (Intel Xeon), summing to 2.1 min.", "r²SCAN relaxation, 4 runs (6 atoms): from 15 s (108 k-points, 5 steps) to 58 s (252 k-points, 9 steps) on 4 vCPUs (Intel Xeon), summing to 2.6 min.", "r²SCAN single point with band energies (6 atoms, 294 k-points, bands at 282 k-points): 13 s on 16 vCPUs (Intel Xeon).", "r²SCAN single point with density of states (6 atoms, 128 k-points, 1,024-point k-mesh for the density of states): 35 s on 4 vCPUs (Intel Xeon).", "r²SCAN+SOC single point with density of states (6 atoms, 128 k-points, 1,024-point k-mesh for the density of states): 34 s on 16 vCPUs (Intel Xeon).", "Together these used 2.5 vCPU-hours."]}}